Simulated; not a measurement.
{"formula": "Mg2Ge", "space_group": "Fm-3m", "property": "relaxed structure and ground state", "method": {"name": "PBEsol", "program": "VASP 6.6.1", "in_general": "The crystal is relaxed with density functional theory in VASP, a plane-wave PAW code, using PBEsol, a GGA functional, with spin. DFT starts from a learned potential's guess (PET-MAD or PET-OMat) where that lies near the starting structure, and from the starting structure too where the guess goes far. A few collinear magnetic orders are tried wherever a moment survives, and the relaxation keeps the starting symmetry unless such an order lowers it. All this is at 0 K, for perfectly ordered crystals, without zero-point energy, spin–orbit coupling, a Hubbard U or long-range dispersion forces. VASP gives the energies, forces and stresses, and our own optimiser moves the atoms and the cell, with the stress corrected for the finite cutoff."}, "values": {"volume_Å3_per_atom": 21.46, "density_g_per_cm3": 3.13, "formation_energy_eV_per_atom": -0.281, "band_gap_eV": 0.08, "least_direct_gap_eV": 1.04, "magnetic_order": "none"}, "structure": {"cell": {"a": 6.362}, "sites": [["Mg", "8c", 0.25, 0.25, 0.25], ["Ge", "4a", 0, 0, 0]], "relaxed_in": "PBEsol", "starting_structure": "a measured one from the Crystallography Open Database", "before_relaxation": {"space_group": "Fm-3m", "cell": {"a": 6.378}, "sites": [["Mg", "8c", 0.25, 0.25, 0.25], ["Ge", "4a", 0, 0, 0]]}}, "measured": ["Measured at an unlisted temperature: a = 6.378 Å (Wyckoff, Crystal Structures, volume 1, 1963; COD 9009014). That cell is probably in the old kX units, and so may be 0.2% too short. The relaxed volume is 0.8% smaller."], "notes_on_the_results": {"notes": ["Relaxed Mg₂Ge: space group Fm-3m, 3 atoms in the primitive cell, 21.46 Å³ per atom, 3.13 g/cm³", "Neighbours: Mg has 4 Ge at 2.75 Å and 6 Mg at 3.18 Å. Ge has 8 Mg at 2.75 Å [cube].", "Formation energy: −0.281 eV per atom, from hcp Mg (space group P6_3/mmc) and Ge (space group Fd-3m).", "Magnetism: no moments survive from a start with parallel spins.", "Band gap (PBEsol): 0.08 eV, indirect, from Γ to X. The least direct gap is 1.04 eV, at Γ."]}, "run_times": {"this_calculation": ["The learned potential PET-MAD, first guess at the structure, which DFT may not use (3 atoms): 15 s on 4 vCPUs (AMD EPYC).", "VASP, PBEsol single point, 2 runs (3 atoms): 6 s (4×4×4 k-mesh, spin-polarised, light settings) and 9 s (7×7×7 k-mesh) on 16 vCPUs (AMD EPYC).", "The learned potential PET-OMat, finite-difference Hessian to precondition DFT's relaxation (3 atoms): 11 s on 4 vCPUs (AMD EPYC).", "VASP, PBEsol relaxation (3 atoms, 7×7×7 k-mesh, 3 steps): 23 s on 16 vCPUs (AMD EPYC).", "VASP, PBEsol single point with band energies (3 atoms, 7×7×7 k-mesh, bands at 118 k-points): 20 s on 16 vCPUs (AMD EPYC).", "Together these used 17 vCPU-minutes."]}}